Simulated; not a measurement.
{"formula": "Eu4Bi3", "space_group": "I-43d", "property": "relaxed structure and formation energy", "method": {"name": "r²SCAN+rVV10", "program": "dft", "known_error": "On compounds with a large volume per atom in our tests, it missed measured formation enthalpies by 0.06 eV per atom and volumes by 1.7% on average. Its competing phases and elements may have used one too. Put on one zero, their energies agreed within 0.13 meV per atom in nine of ten, but about one magnetic run in fifty ended in another state."}, "notes": ["A learned potential took the relaxation's first steps, and DFT finished it. No distortion of lower symmetry was looked for, except any that an order of spins or orbitals brings, so the crystal may be unstable against one.", "The values with spin–orbit coupling rest on a further run, with no atom moved and the spins started along c. All the others leave it out.", "The hull is built from a list of measured and predicted phases of these elements, in the same method. Most of those were relaxed by a learned potential and then loosely by DFT, which in a few left the potential's cell as it was.", "Without spin–orbit coupling, which lowers free atoms of Tl, Pb, Bi and Po, the cohesive energy is too high.", "Our list of phases has no other structure of this formula, so none was compared.", "r²SCAN can make the volume of a compound of divalent Eu 5% too small."], "caution": "Some of these results are doubtful; see the notes after them.", "structure": {"cell": {"a": 9.81}, "sites": [["Eu", "16c", 0.0725, 0.0725, 0.0725], ["Bi", "12a", 0.375, 0, 0.25]], "relaxed_in": "r²SCAN+rVV10", "before_relaxation": {"source": "a calculated one from the Materials Project", "space_group": "I-43d", "cell": {"a": 9.918}, "sites": [["Eu", "16c", 0.0719, 0.0719, 0.0719], ["Bi", "12a", 0.375, 0, 0.25]]}}, "values": {"formation_energy_eV_per_atom": -1.138, "energy_above_hull_meV_per_atom": 0, "cohesive_energy_eV_per_atom": 3.6, "band_gap_eV": 0.0, "states_at_fermi_level_per_eV_per_atom": null, "unenhanced_sommerfeld_coefficient_mJ_per_K2_per_mol_of_atoms": null, "density_g_per_cm3": 8.69, "volume_Å3_per_atom": 33.71, "magnetic_order": "antiferromagnetic", "kind_of_order_is_decided_in_this_method": false, "net_moment_μB_per_formula_unit": 0.0, "formation_energy_with_spin_orbit_eV_per_atom": -1.137, "band_gap_with_spin_orbit_eV": 0.0, "states_at_fermi_level_with_spin_orbit_per_eV_per_atom": null, "dimensions_of_bonding": 3, "is_polar": false, "nearest_neighbours_Å": {"Eu–Bi": 3.28}, "neighbours": {"Eu": "6 Bi (3 at 3.28 and 3 at 3.51 Å) and 3 Eu at 3.76 Å", "Bi": "8 Eu (4 at 3.28 and 4 at 3.51 Å)"}, "lowest_mixture_of_other_formulas": [{"formula": "Eu5Bi4", "space_group": "Cmce", "share_of_atoms": 0.771, "formation_energy_eV_per_atom": -1.103, "structure_is_by_analogy": true}, {"formula": "Eu5Bi3", "space_group": "Pnma", "share_of_atoms": 0.229, "formation_energy_eV_per_atom": -1.081, "structure_is_by_analogy": true}], "energy_above_that_mixture_meV_per_atom": -40}, "measured": ["The measured magnetic order is antiferromagnetic, by magnetic susceptibility, at low temperature (Wang et al., Zeitschrift für Anorganische und Allgemeine Chemie, 1996).", "The measured Néel temperature is 18 K, by magnetic susceptibility (Wang et al., Zeitschrift für Anorganische und Allgemeine Chemie, 1996).", "A real order can be non-collinear, or repeat over a longer distance than any of the few arrangements that are calculated."], "notes_on_the_results": {"notes": ["The formation energy is relative to distorted bcc Eu (antiferromagnetic in r²SCAN+rVV10) and rhombohedral Bi.", "The Eu₅Bi₃ in the mixture lies 10 meV per atom below a measured form, which is in space group P6_3/mcm (COD 4002407).", "The relaxed crystal is itself among the listed phases, one from the Materials Project, and the Materials Project or the COD lists a sample in its space group.", "The magnetic order is undecided, since the lowest states are too close to rank with confidence.", "It has no gap, as the valence and conduction bands overlap, by at least 0.55 eV. r²SCAN puts europium's filled 4f states too high, which often closes a gap. In that functional the crystal's electrons nearly fill whole bands, so the real one may well be a semiconductor.", "r²SCAN+rVV10 can choose the wrong magnetic order in a metal.", "No value is given for the states at the Fermi level or the Sommerfeld coefficient, since the states vary too steeply with energy there for an average to describe them."]}, "run_times": {"relaxation_and_ground_state": ["r²SCAN+rVV10 single point (14 atoms, 3×3×3 k-mesh, spin-polarised): 39 s on 4 vCPUs (AMD EPYC).", "r²SCAN+rVV10 single point, 17 runs (spin-polarised): from 17 s (14 atoms, 5×5×5 k-mesh, light settings) to 1.7 min (28 atoms, 108 k-points) on 16 vCPUs, summing to 13 min.", "r²SCAN+rVV10 relaxation (14 atoms, 5×5×5 k-mesh, spin-polarised, 5 steps): 35 s on 16 vCPUs (AMD EPYC).", "r²SCAN+rVV10 single point, 3 runs (14 atoms, spin-polarised): from 78 s (5×5×5 k-mesh, light settings) to 3.9 min (6×6×6 k-mesh) on 16 vCPUs (AMD EPYC), summing to 6.8 min.", "r²SCAN+rVV10 single point with band energies (28 atoms, 108 k-points, bands at 63 k-points, spin-polarised): 4.3 min on 16 vCPUs (AMD EPYC).", "r²SCAN+rVV10 single point with density of states (28 atoms, 3×3×3 k-mesh, 6×6×6 k-mesh for the density of states, spin-polarised): 2.5 min on 16 vCPUs (AMD EPYC).", "r²SCAN+rVV10+SOC single point with density of states (28 atoms, 3×3×3 k-mesh, 6×6×6 k-mesh for the density of states): 86 min on 16 vCPUs (AMD EPYC).", "Together these used 30 vCPU-hours."]}}